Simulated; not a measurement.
{"formula": "CuC5N2H5I", "space_group": "P-1", "property": "surface energy and band edges", "of": {"face": "(0 1 1)", "termination": "H, with H at 0.46 Å and H at 0.59 Å beneath it as cut"}, "method": {"name": "r²SCAN+rVV10 on a slab, with HSE06 for the band edges that are marked so", "program": "dft", "known_error": "In our tests on ten faces, ionisation energies were on average 0.4 eV off in HSE06 and 0.8 in r²SCAN, and up to 1.1 and 1.7 too low (MgO), and seven faces' affinities 0.3 and 0.4 eV off on average, and up to 0.9 and 1.2; the surface energy is untested."}, "notes": ["Layers, chains or molecules can stay where the learned potential left them, with forces under the limit, so the outer atoms' moves are unsure.", "The cut breaks no bond between nearest neighbours.", "The slab is bare and stoichiometric. A learned potential (PET-OMat) chose its cut and starting positions, from which r²SCAN+rVV10 relaxed it, with its middle held. A reconstruction may have been missed.", "The values leave out spin–orbit coupling.", "The remaining notes are on the crystal's structure and ground state.", "r²SCAN binds monovalent Cu in halides too weakly against divalent Cu and the metal, by 0.3 to 0.5 eV for each Cu atom in our tests against measurement. So it makes the real CuCl, CuBr and CuI unstable, and halides with less Cu too stable.", "r²SCAN+rVV10 puts Cu's and Ag's filled d levels too high, so such a compound's gap is typically 0.6 to 1.1 eV too narrow, and can close."], "structure": {"cell": {"a": 4.14, "b": 7.679, "c": 10.501, "alpha": 88.56, "beta": 87.9, "gamma": 79.14}, "sites": [["Cu", "2i", 0.1881, 0.3786, 0.0613], ["C", "2i", 0.1332, 0.5621, 0.6574], ["C", "2i", 0.133, 0.2782, 0.3353], ["C", "2i", 0.3871, 0.0118, 0.6752], ["C", "2i", 0.455, 0.0465, 0.4393], ["C", "2i", 0.4823, 0.912, 0.783], ["N", "2i", 0.2139, 0.19, 0.4434], ["N", "2i", 0.2814, 0.2345, 0.2202], ["H", "2i", 0.0286, 0.4452, 0.6376], ["H", "2i", 0.1956, 0.1287, 0.6798], ["H", "2i", 0.2609, 0.5363, 0.7469], ["H", "2i", 0.3054, 0.5787, 0.579], ["H", "2i", 0.3652, 0.9472, 0.8752], ["I", "2i", 0.2355, 0.7144, 0.0854]], "relaxed_in": "r²SCAN+rVV10", "starting_structure": "a measured one from the Crystallography Open Database", "slab": {"atoms": 84, "thickness_A": 18.5, "surface_cell": {"a": 4.14, "b": 12.85, "gamma": 85.3}}}, "values": {"surface_energy_J_per_m2": 0.12, "cleavage_energy_meV_per_A2": 15.0, "ionisation_energy_eV": 4.49, "electron_affinity_eV": 3.75, "ionisation_energy_hse06_eV": 5.11, "electron_affinity_hse06_eV": 3.5, "gap_at_face_eV": 0.74, "tensile_surface_stress_averaged_over_directions_N_per_m": 0.1, "outer_atoms_move_out_from_slab_middle_A": {"H": -0.08}}, "ground_state": {"method": "r²SCAN+rVV10", "program": "dft", "energy_above_hull_meV_per_atom": 195, "magnetic_order": "none"}, "run_times": {"this_property": ["The learned potential PET-OMat, first guess at the structure, which DFT may not use (28 atoms): 12 s on 4 vCPUs (AMD EPYC).", "The learned potential PET-OMat, screening and relaxations of candidate slabs, 4 runs: from 2.4 min (at most 128 atoms, 1 face) to 17 min (at most 128 atoms, 15 faces) on 16 vCPUs, summing to 30 min.", "r²SCAN+rVV10 relaxation in a fixed cell, 8 runs (cell with vacuum): from 58 s (84 atoms, 12 k-points, 6 steps) to 4.1 min (112 atoms, 6 k-points, 22 steps) on 16 vCPUs (Intel Xeon), summing to 18 min.", "r²SCAN+rVV10 single point, 15 runs: from 12 s (28 atoms, 108 k-points) to 1.7 min (168 atoms, 9 k-points, cell with vacuum) on 16 vCPUs (Intel Xeon), summing to 9.6 min.", "r²SCAN+rVV10 single point with band energies, 6 runs: from 7 s (28 atoms, 48 k-points, bands at 1 k-point) to 2.8 min (168 atoms, 9 k-points, bands at 14 k-points, cell with vacuum) on 16 vCPUs (Intel Xeon), summing to 8.3 min.", "HSE06 single point (28 atoms, 48 k-points): 19 s on 32 vCPUs (AMD EPYC).", "HSE06 single point, 4 runs (cell with vacuum): from 93 s (84 atoms, 4 k-points) to 3.7 min (112 atoms, 4 k-points) on 16 vCPUs (Intel Xeon), summing to 9.9 min.", "Together these used 20 vCPU-hours.", "These runs were for 4 cuts of its faces together."]}}